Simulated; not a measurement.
{"formula": "K3Bi2ScSe6", "space_group": "C2/m", "property": "refractive index and optical absorption", "method": {"name": "r²SCAN with spin–orbit coupling, by independent particles, with the shift that would give HSE06's gap without the coupling, and without excitons, local fields or phonons", "program": "dft", "known_error": "In our tests it missed 15 measured gaps of compounds of Tl, Pb or Bi by 0.4 eV on average, mostly too low, and eight refractive indices were 4% too high."}, "notes": ["Each transition is smeared by 0.1 eV, which limits how well an onset is placed.", "The remaining notes are on the crystal's structure and ground state.", "Without spin–orbit coupling, the gap in r²SCAN+rVV10 of a compound of Pb, Bi or Po can be far wider than the real one, as it is in PbTe and Bi₂Te₃.", "With spin–orbit coupling a gap in r²SCAN+rVV10 is usually too narrow, so it needn't be nearer the real one than the gap without."], "caution": "Some of these results are doubtful; see the notes after them.", "structure": {"cell": {"a": 7.243, "b": 12.543, "c": 7.923, "beta": 107.78}, "sites": [["K", "2a", 0, 0, 0], ["K", "4g", 0, 0.327, 0], ["Bi", "4h", 0, 0.1658, 0.5], ["Sc", "2d", 0, 0.5, 0.5], ["Se", "4i", 0.2561, 0, 0.7095], ["Se", "8j", 0.226, 0.3429, 0.7071]], "relaxed_in": "r²SCAN+rVV10", "starting_structure": "a calculated one from the Alexandria database"}, "values": {"refractive_index_at_long_wavelengths": 2.92, "electronic_permittivity": 8.52, "refractive_index_at_589_nm": 4.4, "refractive_index_at_589_nm_by_polarisation": {"perpendicular to the ab plane": 3.23, "along a": 4.86, "along b": 4.9}, "birefringence_at_long_wavelengths": 0.439, "birefringence_at_589_nm": 1.673, "abbe_number": null, "onset_of_direct_absorption_at_1_per_μm_eV": 1.98, "onset_above_band_gap_eV": 0.25, "onset_of_direct_absorption_at_10_per_μm_eV": 2.09, "direct_absorption_at_589_nm_per_μm": 13, "efficiency_of_an_ideal_solar_cell_0.5_μm_thick_by_direct_absorption_percent": 20.8}, "ground_state": {"method": "r²SCAN+rVV10", "program": "dft", "energy_above_hull_meV_per_atom": 5, "magnetic_order": "none"}, "notes_on_the_results": {"notes": ["Every transition is moved up by 0.25 eV, which without the coupling would make the least direct gap 2.38 eV, as in HSE06. The coupling narrows r²SCAN's least direct gap by 0.55 eV, to 1.58 eV, which the shift makes 1.83 eV. It narrows r²SCAN's band gap by 0.56 eV, and the same change turns the 2.28 eV in HSE06 into 1.73 eV.", "The absorption at 589 nm is rough: near that height above the edge, a sum on this k-mesh without the coupling can give over three times the converged absorption. The absorption that is given below without the coupling is the converged one.", "The polarisations' onsets lie close together: their spread, from where one reaches 1 per μm to where all do, is 0.07 eV.", "Up to 9 eV, the mean ε₂, smoothed by 0.1 eV, has peaks of 8.9 at 2.2 eV, 11 at 2.9 eV and 10 at 5.0 eV.", "Light of 589 nm lies above the direct gap, so the index there is the real part of a complex one, which we haven't tested and which can change fast with the wavelength. The mean index doesn't rise from 656 nm to 486, where it is 3.64 and 3.46, so it has no Abbe number.", "Sunlight (AM1.5G) offers 21.7 mA/cm² above the band gap of 1.73 eV, of which a film 500 nm thick on a mirror, with no reflection at its front, absorbs 15.9 by direct transitions. With only the radiative loss of a perfect absorber with that gap, a film's efficiency would be 20.8%.", "Without the coupling, by the same functional and shift, absorption would reach 1 per μm at 2.64 eV, which is 0.36 eV above its band gap of 2.28 eV; the spread between polarisations would be 0.11 eV; the index at 589 nm would be 3.23; a film's efficiency would be 8.8%."]}, "run_times": {"this_property": ["r²SCAN single point, 2 runs (12 atoms): 13 s (30 k-points) and 27 s (5×5×5 k-mesh) on 4 vCPUs (Intel Xeon).", "r²SCAN single point with band energies (12 atoms, 30 k-points, bands at 70 k-points): 15 s on 16 vCPUs (Intel Xeon).", "r²SCAN single point with band energies (12 atoms, 30 k-points, bands at 32 k-points): 21 s on 4 vCPUs (Intel Xeon).", "HSE06 single point with band energies (12 atoms, 30 k-points, bands at 5 k-points): 33 s on 16 vCPUs (Intel Xeon).", "r²SCAN+SOC single point with band energies (12 atoms, 30 k-points, with a search for the band edges over many further k-points): 24 s on 16 vCPUs (Intel Xeon).", "r²SCAN+SOC single point with independent-particle optics (12 atoms, 100 k-points, 800-point k-mesh for the optics, 296 bands): 12 min on 16 vCPUs (Intel Xeon).", "r²SCAN single point with independent-particle optics (12 atoms, 100 k-points, 800-point k-mesh for the optics, 148 bands): 94 s on 16 vCPUs (Intel Xeon).", "r²SCAN single point with independent-particle optics (12 atoms, 60 k-points, 30-point k-mesh for the optics, 148 bands, k·p interpolation between the k-points): 1.9 min on 4 vCPUs (Intel Xeon).", "Together these used 4.1 vCPU-hours."]}}